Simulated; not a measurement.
{"material": "amorphous B₆₉H₂₁N₁₀ at 1.824 g/cm³", "nominal_atomic_percent": {"B": 69.0, "H": 21.0, "N": 10.0}, "how_its_cells_were_made": "Learned potentials (NEPs) cooled 6 melts of about 118 atoms (starting temperature 2500 to 3300 K) at 5.4 to 24 K/ps, at the stated density. Of several coolings of each, the amorphous one of lowest energy was annealed by the learned potential PET-MAD. The amorphous ones were 6 from NEP89. VASP, in r²SCAN+rVV10 without spin, then relaxed each glass's atoms at 0 K. Springs hindered gas molecules from forming while it was hot. The density is an input. So fast a quench leaves far more dangling bonds than a real film has, and the composition may really crystallise or unmix.", "caution": "Some of these results are doubtful; see the notes after them.", "cell": "Number 5 of 6. One cell's values scatter about the glass's.", "atoms_in_the_cell": {"B": 79, "H": 24, "N": 11}, "structure": {"method": "A learned potential's quench, last relaxed in r²SCAN+rVV10 by our DFT code.", "cubic_cell_side_angstrom": 9.795, "positions_angstrom": {"B": [[6.96, 2.59, 6.69], [7.5, 6.76, 5.9], [9.19, 3.96, 4.79], [4.75, 1.23, 3.9], [1.6, 5.12, 3.26], [1.22, 9.0, 4.65], [7.79, 7.82, 3.63], [6.88, 4.43, 2.86], [5.59, 3.36, 7.72], [7.58, 5.16, 8.76], [7.52, 1.74, 2.05], [4.05, 4.03, 3.44], [1.15, 4.54, 4.89], [6.34, 4.18, 6.26], [3.18, 2.32, 6.19], [4.9, 5.92, 1.12], [5.2, 3.18, 2.07], [4.79, 9.77, 5.01], [3.55, 5.62, 2.72], [1.74, 5.21, 6.31], [0.28, 5.04, 2.08], [5.7, 1.64, 2.4], [8.78, 4.39, 7.76], [3.86, 0.96, 7.13], [8.49, 2.65, 7.56], [3.71, 1.16, 8.85], [1.51, 3.52, 9.09], [0.76, 1.9, 9.42], [3.76, 2.62, 4.56], [1.06, 6.34, 8.89], [9.74, 3.33, 2.0], [4.57, 5.65, 4.18], [8.16, 3.85, 6.2], [2.65, 3.88, 0.66], [5.36, 2.83, 3.73], [4.04, 4.25, 1.49], [9.3, 2.68, 3.57], [4.04, 2.62, 7.75], [2.72, 5.96, 9.13], [1.91, 4.96, 7.98], [6.9, 2.38, 8.46], [5.39, 6.56, 8.46], [0.82, 2.81, 4.76], [0.89, 0.38, 8.61], [3.01, 2.7, 9.2], [8.64, 4.27, 3.08], [3.18, 5.64, 0.92], [7.31, 8.43, 7.74], [7.58, 6.66, 1.33], [2.18, 3.57, 3.78], [9.67, 3.75, 0.16], [9.18, 0.15, 3.6], [5.8, 4.38, 1.06], [8.73, 2.47, 0.81], [9.73, 5.62, 0.32], [1.35, 2.08, 6.24], [0.96, 0.37, 6.87], [0.34, 4.83, 8.53], [4.98, 6.68, 2.82], [6.25, 5.87, 3.77], [9.79, 5.47, 3.85], [2.53, 9.78, 7.89], [6.03, 5.12, 7.86], [2.48, 0.75, 6.18], [0.18, 1.75, 7.66], [8.82, 8.78, 5.67], [1.13, 2.42, 2.97], [1.6, 0.89, 2.62], [7.51, 5.36, 6.89], [4.01, 1.09, 2.22], [2.31, 3.25, 7.45], [6.32, 5.84, 1.98], [8.06, 3.46, 9.1], [5.79, 4.33, 4.56], [4.14, 6.75, 9.66], [6.38, 3.98, 9.26], [2.3, 1.14, 0.14], [1.61, 6.5, 0.72], [1.61, 3.82, 2.06]], "H": [[2.83, 8.63, 7.96], [2.4, 6.14, 3.27], [3.9, 7.88, 0.22], [9.39, 1.44, 0.34], [8.88, 8.23, 1.87], [6.66, 1.34, 8.99], [0.64, 7.25, 8.24], [7.69, 9.44, 8.25], [4.9, 7.87, 2.84], [2.04, 8.13, 4.59], [2.14, 6.35, 6.3], [2.67, 0.08, 5.18], [5.9, 0.69, 6.68], [5.13, 9.06, 7.0], [7.67, 1.38, 4.09], [8.47, 7.07, 9.28], [5.79, 8.47, 9.08], [0.22, 9.35, 9.17], [4.57, 8.63, 4.74], [6.77, 1.71, 5.91], [1.53, 7.55, 1.28], [4.0, 6.11, 5.13], [4.62, 0.71, 9.47], [9.6, 6.58, 4.19]], "N": [[0.79, 9.71, 3.39], [7.17, 6.81, 4.47], [5.04, 0.16, 6.51], [8.27, 6.23, 0.03], [6.13, 7.83, 8.37], [8.06, 7.7, 2.17], [7.94, 8.02, 6.54], [8.4, 8.94, 4.28], [2.76, 0.77, 1.63], [0.37, 9.22, 5.88], [8.37, 1.45, 3.34]]}}, "density": {"method": "It's an input.", "g_per_cm3": 1.82}, "pressure": {"method": "The static pressure at that density, in r²SCAN+rVV10 by our DFT code.", "known_error": "It was within 1.5 GPa of VASP's in 19 films. It depends on the quench, and isn't a prediction of a deposited film's stress.", "gpa": -3.9}, "thermal_conductivity": {"method": "Calculated by the harmonic theory of Allen and Feldman, in r²SCAN+rVV10 without spin, by our plane-wave PAW DFT code. That relaxed the cell's atoms again at its volume, to 0.003 eV/Å, and found its force constants by perturbation theory, at 500 eV and the k-point (¼, ¼, ¼). They were interpolated to 4×4×4 wavevectors. The long-ranged forces of the Born charges are left out in this cell, and the levels there are smeared by 0.05 eV. A mode's diffusivity sums its couplings to the others by the heat flux, and we gave that sum's delta function a Gaussian's standard deviation of 2.1 meV, which is four spacings of the lower half of the modes. The modes have Bose–Einstein statistics, and the structure is frozen at every temperature. Anharmonicity, the long free paths of sound waves, any electrons' heat and a film's interfaces are left out.", "known_error": "It failed its check, and can read far too low. For 17 films of silicon nitride, silicon and carbon at room temperature, it gave a median 0.7 of the measured value, and 0.4 to 1.0 for eight in ten. It told them apart no better than one constant does. Hydrogenated silicon came out at a third of the measured value, and a bulk diamond-like carbon at under a tenth. Three carbon films read 0.8 to 1.5 at room temperature, and 0.4 to 0.9 at 100 K.", "cautions": ["Some of these results are doubtful; see the notes after them."], "at_300_k_w_per_m_k": 0.943, "along_x_y_and_z_at_300_k_w_per_m_k": [1.1, 0.552, 1.18], "by_temperature_w_per_m_k": {"100 K": 0.331, "150 K": 0.525, "200 K": 0.694, "250 K": 0.833, "300 K": 0.943, "400 K": 1.09, "500 K": 1.19, "600 K": 1.25}, "notes_on_the_results": {"cautions": ["In this cell, halving or doubling the Gaussian changes the value at 100 K by 26%.", "Its response to a field was very uneven, or off by over 10% by the program's estimate, so it was run again without the field."]}}, "notes_on_the_results": {"caution": ["Some or all of this glass's cells have partly unmixed, into domains about as wide as a cell. So the values can depend on the cell's size, and needn't be a uniform glass's."]}, "run_times": ["r²SCAN+rVV10 relaxation, perturbation theory with a field and Allen–Feldman sums in our DFT code (114 atoms): 430 s on 16 vCPUs (AMD EPYC).", "r²SCAN+rVV10 relaxation, perturbation theory and Allen–Feldman sums in our DFT code (114 atoms): 327 s on 16 vCPUs (AMD EPYC)."]}